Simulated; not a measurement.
{"formula": "MnGaF5·2H2O", "space_group": "Imma", "property": "magnetic ordering temperature, exchange couplings and magnons", "method": {"name": "r²SCAN+U (U = 1.7 eV on Mn) fit to collinear orders' energies, with a classical Monte Carlo", "program": "The DFT code and UppASD 6.0.2", "known_error": "On oxides and fluorides with a U it was mostly too low, and came within a quarter of the measured ordering temperature for 7 of 9 in our first test but only 1 of 11 in a second, where it gave 0.1 to 2 times the measured one, and it was far too high for a ferromagnetic iodide."}, "notes": ["These values belong to the calculated collinear order, which may well not be the real one, and another order would have others.", "The couplings are from the energies of collinear orders, with the relaxed crystal held. 15 runs were made, in cells of up to 52 atoms. The k-meshes have 18 to 45 points.", "The magnons are from linear spin-wave theory without anisotropy.", "The Curie–Weiss temperature is much rougher than an ordering temperature, and can have the wrong sign where couplings compete.", "A coupling's neighbours are the number of such pairs that an atom of its first site has, on average.", "With the same couplings, quantum spins S would have mean-field and Curie–Weiss temperatures (S + 1)/S times as large as these classical ones.", "With a U the couplings and magnons may still be too strong. Classical spins order too low, which can hide that in the temperature.", "The remaining notes are on the crystal's structure and ground state.", "In our tests on five chlorides and bromides, the gap in r²SCAN with a U was up to 1.5 eV too narrow. We have tested no fluoride, whose gap may be several eV too narrow.", "r²SCAN+U can choose the wrong magnetic order, or give one to a crystal that really has none."], "structure": {"cell": {"a": 7.515, "b": 10.771, "c": 6.6}, "sites": [["Mn", "4a", 0, 0, 0], ["Ga", "4c", 0.25, 0.25, 0.25], ["O", "8h", 0, 0.072, 0.6971], ["H", "16j", 0.1031, 0.0928, 0.6149], ["F", "4e", 0, 0.25, 0.3152], ["F", "16j", 0.2145, 0.1263, 0.0535]], "relaxed_in": "r²SCAN+U (U = 1.7 eV on Mn)", "starting_structure": "a calculated one from the Materials Project"}, "values": {"neel_temperature_K": 2.3, "mean_field_temperature_K": 3.2, "curie_weiss_temperature_K": -3.3, "model_keeps_the_order": true, "magnon_bandwidth_meV": 0.35, "fastest_magnon_speed_km_per_s": 0.19, "slowest_magnon_speed_km_per_s": 0.13, "mean_spins_with_what_they_induce_μB": {"Mn": 5.0}, "chief_couplings": [{"pair": "Mn–Mn", "distance_Å": 5.0, "neighbours": 4, "spins": "opposed", "J_meV": -0.11}, {"pair": "Mn–Mn", "distance_Å": 5.39, "neighbours": 2, "spins": "opposed", "J_meV": -0.19}, {"pair": "Mn–Mn", "distance_Å": 6.6, "neighbours": 2, "spins": "parallel", "J_meV": 0.0}, {"pair": "Mn–Mn", "distance_Å": 7.35, "neighbours": 8, "spins": "parallel", "J_meV": 0.0}, {"pair": "Mn–Mn", "distance_Å": 7.51, "neighbours": 2, "spins": "parallel", "J_meV": -0.01}, {"pair": "Mn–Mn", "distance_Å": 8.52, "neighbours": 4, "spins": "opposed", "J_meV": 0.0}]}, "ground_state": {"method": "r²SCAN+U", "program": "dft", "energy_above_hull_meV_per_atom": 0, "magnetic_order": "antiferromagnetic"}, "notes_on_the_results": {"notes": ["They are fitted to E = −Σ J e·e over pairs of unit vectors, so a positive J favours parallel spins. There are 7 couplings, out to 8.5 Å, which take in those of longer bonds. The fit misses the energies by 0.00 meV per spin, where those energies span 0.85 meV per spin.", "All of one atom's couplings add up to: Mn +0.83 meV. In such a sum each counts as positive where it favours this order. In the model, parallel spins lie 0.85 meV per spin above this order, with the structure held.", "In the model this order is stable against every small turn, so no spiral, canting or other order lies lower."]}, "run_times": {"this_property": ["r²SCAN+U single point, 14 runs (spin-polarised): from 11 s (26 atoms, 45 k-points) to 23 s (52 atoms, 24 k-points) on 16 vCPUs (AMD EPYC), summing to 3.4 min.", "r²SCAN+U single point (26 atoms, 45 k-points, spin-polarised): 17 s on 4 vCPUs (AMD EPYC).", "UppASD, classical Heisenberg Monte Carlo temperature scan with the model's ground state and spin waves (2 spins and 22 couplings per cell, supercells of some thousands of spins): 25 s on 16 vCPUs (AMD EPYC).", "Together these used 62 vCPU-minutes."]}}